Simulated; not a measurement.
{"formula": "Ga3AlP4", "space_group": "I-42m", "property": "point defect", "of": {"defect": "P on Al's site"}, "method": {"name": "DD-RSH-CAM supercell at one k-point, with the atoms held where r²SCAN left them after a search in PBEsol, and corrected for its size", "program": "VASP 6.6.1, with our DFT code for the band gap and the permittivities, and pydefect 0.10.1 for the correction", "known_error": "This sort of defect wasn't checked systematically, but donors' levels deeper than 0.1 eV were 0.4 eV from measured ones on average, and anion vacancies' 0.2 eV."}, "notes": ["Only the nearest neighbours are listed, so longer bonds may be left out.", "The remaining notes are on the crystal's structure and ground state.", "The gap in r²SCAN is typically 20 to 30% too narrow, by our tests."], "caution": "Some of these results are doubtful; see the notes after them.", "structure": {"cell": {"a": 5.459, "c": 10.918}, "sites": [["Ga", "2a", 0, 0, 0], ["Ga", "4d", 0, 0.5, 0.25], ["Al", "2b", 0, 0, 0.5], ["P", "8i", 0.2503, 0.2503, 0.375]], "relaxed_in": "r²SCAN", "starting_structure": "a calculated one from the Alexandria database"}, "values": {"host_band_gap_eV": 2.37, "stable_charges": [2, 1, 0, -1], "transition_levels": [{"charges": "+2/+1", "above_valence_band_eV": 1.26, "below_conduction_band_eV": 1.11}, {"charges": "+1/0", "above_valence_band_eV": 1.46, "below_conduction_band_eV": 0.91}, {"charges": "0/-1", "above_valence_band_eV": 2.2, "below_conduction_band_eV": 0.16}]}, "ground_state": {"method": "r²SCAN", "program": "our DFT code", "energy_above_hull_meV_per_atom": 3, "magnetic_order": "none"}, "notes_on_the_results": {"notes": ["Charges from +2 to −4 were calculated, in a supercell of 48 atoms whose images lie 10.2 Å apart. There, at one mean-value k-point, away from Γ, VASP relaxed 26 defect structures with PBEsol, and then, with r²SCAN, the best at each charge that the defect held. A relaxation stops, often at its first step in the second functional, once it is predicted to gain under 4 meV more in the first or 8 meV in the second, and that gain is counted. One that runs out of steps may have up to 50 meV left. The size correction (after Kumagai and Oba) uses a static permittivity of 10.9.", "VASP then ran DD-RSH-CAM on five of the defect's structures and on the perfect cell, with the atoms held. Those are the states that were stable in r²SCAN or might become so, and the hybrid hasn't tested any other charge. The valence-band top is the perfect cell's highest level, moved by r²SCAN's step from its k-point to the true top, and the gap of 2.4 eV is DD-RSH-CAM's by our DFT code. DD-RSH-CAM's share of exact exchange falls from 100% at short range to 11% at long range, which is the inverse of the crystal's electronic permittivity, and is half way between at 0.4 Å.", "As the Fermi level rises through the gap, the defect's charge goes from +2 to +1, then 0, then −1. (+2/+1) lies 1.26 eV above the valence-band top and 1.11 eV below the conduction-band bottom. (+1/0) lies 1.46 eV above the valence-band top and 0.91 eV below the conduction-band bottom. (0/−1) lies 2.20 eV above the valence-band top and 0.16 eV below the conduction-band bottom.", "Counting from the valence-band top, the study from r²SCAN's energies, in HSE06's gap of 2.3 eV, has (+2/+1) at 1.09 eV; (+1/0) at 1.39 eV; (0/−1) at 2.02 eV. That puts (+2/+1) 1.19 eV, (+1/0) 0.89 eV and (0/−1) 0.27 eV below HSE06's conduction-band bottom.", "At a charge of +2, it has 4 P at 2.25 Å, where Al had 4 P at 2.37 Å. At a charge of +1, with one unpaired electron and 65% of the atoms' spin on three P, it has 4 P at 2.28 to 2.35 Å, where Al had 4 P at 2.37 Å. At a charge of 0, it has 3 P at 2.23 Å, where Al had 4 P at 2.37 Å (of which 1 P is now 3.45 Å away), and lies 1.2 Å off the site. At a charge of −1, with one unpaired electron and 62% of the atoms' spin on two P, it has 3 P at 2.24 to 2.36 Å, where Al had 4 P at 2.37 Å (of which 1 P is now 3.27 Å away), and lies 1.0 Å off the site.", "The charge +1 is stable by only 0.10 eV, which is within this method's error, so it may not be stable at all."]}, "run_times": {"this_property": ["Our DFT code, r²SCAN DFPT permittivity and Born charges with their ground state (8 atoms, 5×5×5 k-mesh, further k-points of its own for the field's response): 18 s on 16 vCPUs (Intel Xeon).", "Our DFT code, RPA@r²SCAN dielectric matrix at one q-point with its ground state (8 atoms, 4 k-points, 679 empty bands, 150 eV screening cutoff): 6 s on 16 vCPUs (AMD EPYC).", "Our DFT code, DD-RSH-CAM single point (8 atoms, 75 k-points): 15 s on 16 vCPUs (AMD EPYC).", "Our DFT code, DD-RSH-CAM's screened stand-in single point with band energies (8 atoms, 75 k-points, bands at 3 k-points): 38 s on 16 vCPUs (AMD EPYC).", "Our DFT code, r²SCAN single point (8 atoms, 75 k-points): 3 s on 4 vCPUs (AMD EPYC 9R45).", "Our DFT code, HSE06 single point with band energies (8 atoms, 75 k-points, bands at 3 k-points): 34 s on 16 vCPUs (AMD EPYC).", "Our DFT code, r²SCAN single point with band energies (8 atoms, 147 k-points, bands at 4 k-points): 13 s on 4 vCPUs (Intel Xeon Platinum 8259CL).", "Our DFT code, r²SCAN DFPT Γ-point phonons, permittivity and Born charges with their ground state (8 atoms, 5×5×5 k-mesh, further k-points of its own for the field's response): 97 s on 4 vCPUs (Intel Xeon Platinum 8259CL).", "pydefect, finite-size charge corrections, 33 runs: 2 to 3 s each on 4 vCPUs (AMD EPYC), summing to 72 s.", "Its runs, timed or not, include those on the perfect crystal, and the semilocal search for the defect's structures."]}}